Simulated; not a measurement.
{"formula": "Mg2GeS4", "space_group": "Pnma", "property": "spin–orbit splittings at the band edges", "method": {"name": "r²SCAN with spin–orbit coupling", "program": "dft", "known_error": "In our tests on 11 semiconductors with no atom heavier than tellurium, r²SCAN's split-off energies were typically 5% under the measured ones (in Carrier and Wei, arXiv:cond-mat/0403409), while its gaps are usually too narrow, and its spin splittings have had only one test against measurement (Sakano et al., arXiv:1205.3005)."}, "notes": ["The bands, and so the gap, were made self-consistent with spin–orbit coupling, with no atom moved.", "The crystal has an inversion, which with time reversal keeps every level twofold, so no band's spins are split.", "Coordinates of k are in the reciprocal axes of the conventional cell.", "The remaining notes are on the crystal's structure and ground state.", "The gap in r²SCAN is typically 20 to 30% too narrow, by our tests."], "values": {"r²SCAN_gap_without_the_coupling_eV": 2.78, "r²SCAN_gap_with_the_coupling_eV": 2.78, "valence_top_at": "Γ", "conduction_bottom_at": "near k = (0, 0, 0.33)", "valence_spin_splitting_meV": 0, "valence_spin_splitting_coefficient_α_eV_Å": 0, "conduction_spin_splitting_meV": 0, "conduction_spin_splitting_coefficient_α_eV_Å": 0}, "structure": {"cell": {"a": 12.83, "b": 7.463, "c": 6.024}, "sites": [["Mg", "4a", 0, 0, 0], ["Mg", "4c", 0.2307, 0.25, 0.4957], ["Ge", "4c", 0.4107, 0.25, 0.913], ["S", "4c", 0.0685, 0.25, 0.744], ["S", "4c", 0.4075, 0.25, 0.2763], ["S", "8d", 0.167, 0.5179, 0.2492]], "relaxed_in": "r²SCAN", "starting_structure": "a calculated one from the Materials Project"}, "ground_state": {"method": "r²SCAN", "program": "dft", "energy_above_hull_meV_per_atom": 0, "magnetic_order": "none"}, "notes_on_the_results": {"notes": ["Without the coupling, neither edge is a threefold level that lies clear of the other bands, so no split-off energy is given."]}, "run_times": {"this_property": ["r²SCAN+SOC single point with band energies (28 atoms, 18 k-points, with a search for the band edges over many further k-points): 26 s on 16 vCPUs (AMD EPYC)."]}}